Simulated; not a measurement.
{"formula": "Ga8SbAs7", "space_group": "F-43m", "property": "core-level shift in X-ray photoemission", "of": {"line": "As 3d", "reference": "arsenic, in space group 166"}, "method": {"name": "r²SCAN without spin–orbit coupling, with a core electron taken out of one atom in a supercell of 64 atoms, and the valence electrons relaxed (ΔSCF). Our own script subtracts the reference crystal's result", "program": "VASP 6.6.1, with our DFT code and pydefect 0.10.1 for a charged supercell's images", "known_error": "In our tests on 31 lines of mostly covalent crystals with a gap and no oxygen or halogen, it missed the measured shifts by 0.3 eV on average, usually too high, and by about 0.9 in diamond, AlN and ZnS, while in ionic oxides most shifts were about 1 eV too high."}, "notes": ["The hole leaves the supercell charged. The screening part includes a correction of +0.14 eV for its periodic images, with the electrons' permittivity of 12.4 that our DFT code gives in r²SCAN.", "Counted from the valence band's top, as the known error's measurements of such crystals are too, a shift tells as much of that top as of the atom's charge. Counted from the Fermi level, as most spectra are, the line would lie higher by up to that top's real distance from the conduction band. The top is r²SCAN's, whose error differs between kinds of state, so a small shift between two crystals with unlike tops may be the functional's.", "If the valence band's top is mainly of the p states of Sb, spin–orbit coupling would raise it, and the shift with it, by tenths of an eV.", "The sites of As are numbered as the structure lists them, and a value without a site is the mean over its atoms.", "A positive shift is a higher binding energy than the reference's. The initial-state part is from the level's depth in the ground state, and the screening part is positive where the hole is screened less well than in the reference. Satellites, vibrations and surfaces are left out.", "The level's depth is from the crystal's own cell, and the screening part from two runs of the supercell with the same settings, with the hole and without. There the hole's atom is a species of its own, and the others may have softer PAW files.", "The reference was calculated at its measured structure.", "The remaining notes are on the crystal's structure and ground state.", "With spin–orbit coupling a gap in r²SCAN is usually too narrow, so it needn't be nearer the real one than the gap without."], "caution": "Some of these results are doubtful; see the notes after them.", "structure": {"cell": {"a": 11.455}, "sites": [["Ga", "16e", 0.1295, 0.1295, 0.1295], ["Ga", "16e", 0.6247, 0.6247, 0.6247], ["Sb", "4a", 0, 0, 0], ["As", "4b", 0.5, 0.5, 0.5], ["As", "24g", 0.0001, 0.25, 0.25]], "relaxed_in": "r²SCAN", "starting_structure": "an ordered model of a disordered alloy, made by putting other elements into a structure from the Materials Project or the Crystallography Open Database and relaxing it with the learned potential PET-OMat"}, "values": {"binding_energy_from_the_valence_band_top_eV": 40.62, "binding_energy_shift_eV": -1.08, "initial_state_part_eV": -1.33, "screening_part_eV": 0.25, "binding_energy_from_the_valence_band_top_by_site_eV": {"As1": 40.67, "As2": 40.61}, "binding_energy_shift_by_site_eV": {"As1": -1.03, "As2": -1.09}, "initial_state_part_by_site_eV": {"As1": -1.28, "As2": -1.34}, "screening_part_by_site_eV": {"As1": 0.25, "As2": 0.25}, "counted_from": "the valence band's top", "reference_counted_from": "the Fermi level"}, "ground_state": {"method": "r²SCAN", "program": "our DFT code", "energy_above_hull_meV_per_atom": 18, "magnetic_order": "none"}, "notes_on_the_results": {"notes": ["In the supercell of the reference, arsenic, the hole raises the Fermi level by 0.2 eV, so these energies may all be too low by up to that much.", "The remaining notes are on the crystal's structure and ground state.", "Without spin–orbit coupling, a narrow gap in r²SCAN of a compound of Sb, Te, Hg or Tl can be too wide as well as too narrow."]}, "run_times": {"this_property": ["Our DFT code, r²SCAN DFPT permittivity and Born charges with their ground state (16 atoms, 5×5×5 k-mesh, further k-points of its own for the field's response): 70 s on 16 vCPUs (AMD EPYC).", "pydefect, image-charge correction: 2 s on 4 vCPUs (Intel Xeon).", "Its runs, timed or not, include those on its reference."]}}